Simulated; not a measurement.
{"formula": "LaB5O9", "space_group": "P2_1/c", "property": "relaxed structure and formation energy", "method": {"name": "r²SCAN", "program": "dft", "known_error": "On oxides and halides in our tests, it missed measured formation enthalpies by 0.07 eV per atom and volumes by 1% on average. Its competing phases and elements may have used any of our builds. Put on one zero, their energies agreed within 0.13 meV per atom in nine of ten, but about one magnetic run in fifty ended in another state."}, "notes": ["A learned potential took the relaxation's first steps, and DFT finished it. No distortion of lower symmetry was looked for, except any that an order of spins or orbitals brings, so the crystal may be unstable against one.", "The hull is built from a list of measured and predicted phases of these elements, in the same method. Most of those were relaxed by a learned potential and then loosely by DFT, which in a few left the potential's cell as it was.", "A label such as B1 counts that element's sites, in the structure's order.", "The formation energy is relative to double hcp La, α-rhombohedral B and O₂ molecules.", "Our list of phases has no other structure of this formula, so none was compared.", "The gap in r²SCAN is typically 20 to 30% too narrow, by our tests."], "structure": {"cell": {"a": 6.45, "b": 11.719, "c": 8.182, "beta": 105.12}, "sites": [["La", "4e", 0.2494, 0.1742, 0.3582], ["B", "4e", 0.1457, 0.0351, 0.7447], ["B", "4e", 0.1886, 0.6299, 0.9083], ["B", "4e", 0.2262, 0.7482, 0.1695], ["B", "4e", 0.2889, 0.0539, 0.0446], ["B", "4e", 0.4821, 0.5983, 0.7738], ["O", "4e", 0.0674, 0.5254, 0.8386], ["O", "4e", 0.1115, 0.7222, 0.7823], ["O", "4e", 0.1379, 0.6601, 0.0659], ["O", "4e", 0.2194, 0.5137, 0.4025], ["O", "4e", 0.2402, 0.1663, 0.0466], ["O", "4e", 0.2792, 0.0999, 0.6758], ["O", "4e", 0.4011, 0.0095, 0.1973], ["O", "4e", 0.4127, 0.699, 0.6629], ["O", "4e", 0.4161, 0.6127, 0.9302]], "relaxed_in": "r²SCAN", "before_relaxation": {"source": "a measured one from the Crystallography Open Database", "space_group": "P2_1/c", "cell": {"a": 6.442, "b": 11.689, "c": 8.171, "beta": 105.17}, "sites": [["La", "4e", 0.2487, 0.1743, 0.357], ["B", "4e", 0.1498, 0.0332, 0.7435], ["B", "4e", 0.1908, 0.6332, 0.9093], ["B", "4e", 0.222, 0.7494, 0.1705], ["B", "4e", 0.291, 0.0541, 0.0408], ["B", "4e", 0.476, 0.5995, 0.7697], ["O", "4e", 0.0697, 0.5264, 0.842], ["O", "4e", 0.1144, 0.722, 0.7827], ["O", "4e", 0.1399, 0.6571, 0.0651], ["O", "4e", 0.2224, 0.5185, 0.4033], ["O", "4e", 0.2376, 0.1602, 0.0447], ["O", "4e", 0.2834, 0.0979, 0.6756], ["O", "4e", 0.4028, 0.0091, 0.1947], ["O", "4e", 0.4095, 0.7001, 0.6609], ["O", "4e", 0.4162, 0.615, 0.9294]]}}, "values": {"formation_energy_eV_per_atom": -2.859, "energy_above_hull_meV_per_atom": 0, "cohesive_energy_eV_per_atom": 6.89, "band_gap_eV": 5.42, "gap_is_direct": false, "least_direct_gap_eV": 5.44, "density_g_per_cm3": 3.75, "volume_Å3_per_atom": 9.95, "magnetic_order": "none", "dimensions_of_bonding": 3, "is_polar": false, "nearest_neighbours_Å": {"B–O": 1.36, "La–O": 2.43}, "neighbours": {"La": "10 O (9 at 2.43 to 2.73 and 1 at 3.07 Å) [1 more O at 3.53 Å]", "B1, B3 and B4": "3 O at 1.36 to 1.38 Å", "B2 and B5": "4 O at 1.45 to 1.49 Å", "O1, O2, O3, O7 and O8": "2 B at 1.36 to 1.49 Å (118 to 140° apart) and 1 La at 2.60 to 2.73 Å", "O4": "2 B at 1.38 Å (120° apart)", "O5": "1 B at 1.36 Å and 2 La at 2.43 and 2.54 Å", "O6": "2 B at 1.37 and 1.49 Å (126° apart) and 2 La at 2.70 and 3.07 Å", "O9": "2 B at 1.45 and 1.46 Å (115° apart) and 1 La at 2.50 Å"}, "shortest_distances_of_other_pairs_Å": {"La–B": 3.0}, "lowest_mixture_of_other_formulas": [{"formula": "La4B14O27", "space_group": "C2/c", "share_of_atoms": 0.75, "formation_energy_eV_per_atom": -2.945, "structure_is_from": "the Materials Project"}, {"formula": "B2O3", "space_group": "P3_121", "share_of_atoms": 0.25, "formation_energy_eV_per_atom": -2.544, "structure_is_from": "the Materials Project"}], "energy_above_that_mixture_meV_per_atom": -15}, "measured": ["Measured at an unlisted temperature: a = 6.442 Å, b = 11.689 Å, c = 8.171 Å and β = 105.17° (Li et al., Chemistry of Materials, 2003; COD 4000272). The relaxed volume is 0.5% larger. In the measured cell, the relaxed fractional coordinates put every atom within 0.08 Å of its measured place.", "Measured: volume 9.90 Å³/atom (diffraction)."], "notes_on_the_results": {"notes": ["Through its 10 O, La shares edges with 2 La and 4 B, and corners with 10 B. Through its 3 to 4 O, each B shares edges with 0 to 2 La, and corners with 1 to 4 La and 2 to 4 B (B–O–B 115 to 140°).", "The relaxed crystal is itself among the listed phases, one from the Materials Project, and the Materials Project or the COD lists a sample in its space group.", "No moments survive from a start with parallel spins.", "The band gap is indirect, from a point near k = (0.41, 0, 0.29) to Γ. The least direct gap lies at a point near k = (0.41, 0, 0.29). Here k is in the reciprocal axes of the conventional cell."]}, "run_times": {"relaxation_and_ground_state": ["The learned potential PET-MAD, first guess at the structure, which DFT may not use (60 atoms): 21 s on 4 vCPUs (Intel Xeon).", "r²SCAN single point, 2 runs (60 atoms): 15 s (20 k-points, spin-polarised) and 18 s (72 k-points) on 16 vCPUs (AMD EPYC).", "r²SCAN relaxation (60 atoms, 20 k-points, 6 steps): 17 s on 16 vCPUs (Intel Xeon).", "r²SCAN single point with band energies, 3 runs (60 atoms, 20 k-points): from 13 s (bands at 10 k-points) to 68 s (bands at 69 k-points) on 16 vCPUs, summing to 98 s.", "Together these used 41 vCPU-minutes."]}}